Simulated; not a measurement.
{"formula": "Ca10(PO4)6Se", "space_group": "P-3", "property": "Raman spectrum", "method": {"name": "harmonic modes at Γ, from force constants, Born charges and Raman tensors by perturbation theory in r²SCAN, with Placzek's formula for a powder's areas at 532 nm and 300 K, off resonance", "program": "The DFT code, with our own scripts for the modes, their symmetries and their areas", "known_error": "In our tests on 40 insulators, half of 110 measured Raman lines were met within 1.4%, and nine in ten within 7%; the line of largest area was the one that is measured strongest in 8 of 10 crystals (whose spectra we took from memory), and no efficiency was set against a measured one."}, "notes": ["Strongest means of largest area. Widths aren't calculated, and a narrow line may stand taller.", "Only a few kinds of bond are examined in naming a mode's motion, so it may also stretch others.", "The remaining notes are on the crystal's structure and ground state.", "The gap in r²SCAN is typically 20 to 30% too narrow, by our tests."], "structure": {"cell": {"a": 9.497, "c": 6.827}, "sites": [["Ca", "2d", "1/3", "2/3", 0.0124], ["Ca", "2d", "1/3", "2/3", 0.5204], ["Ca", "6g", 0.0128, 0.2626, 0.7496], ["P", "6g", 0.029, 0.4002, 0.2511], ["O", "6g", 0.0704, 0.3069, 0.4043], ["O", "6g", 0.0993, 0.3902, 0.0525], ["O", "6g", 0.1159, 0.5838, 0.302], ["O", "6g", 0.1569, 0.6734, 0.7551], ["Se", "1a", 0, 0, 0]], "relaxed_in": "r²SCAN", "starting_structure": "a measured one from the Crystallography Open Database"}, "values": {"lines_allowed_by_symmetry": 40, "strongest_line_cm-1": 950, "strongest_line_percent_of_area": 36, "strongest_line_efficiency_1e-9_per_cm_per_sr": 51, "total_efficiency_1e-9_per_cm_per_sr": 140, "lines": [{"frequency_cm-1": 72, "symmetry": "Eg", "area_percent_of_strongest": 6, "kinetic_energy_and_motion": "O 59%, Ca 36%"}, {"frequency_cm-1": 88, "symmetry": "Ag", "area_percent_of_strongest": 5, "kinetic_energy_and_motion": "O 50%, Ca 46%"}, {"frequency_cm-1": 112, "symmetry": "Eg", "area_percent_of_strongest": "<1", "kinetic_energy_and_motion": "Ca 47%, O 42%"}, {"frequency_cm-1": 138, "symmetry": "Ag", "area_percent_of_strongest": 6, "kinetic_energy_and_motion": "O 66%, Ca 22%"}, {"frequency_cm-1": 141, "symmetry": "Eg", "area_percent_of_strongest": 6, "kinetic_energy_and_motion": "O 41%, Ca 40%, P 19%"}, {"frequency_cm-1": 147, "symmetry": "Eg", "area_percent_of_strongest": 3, "kinetic_energy_and_motion": "O 51%, Ca 42%"}, {"frequency_cm-1": 150, "symmetry": "Ag", "area_percent_of_strongest": 2, "kinetic_energy_and_motion": "Ca 54%, O 30%, P 15%"}, {"frequency_cm-1": 162, "symmetry": "Ag", "area_percent_of_strongest": 2, "kinetic_energy_and_motion": "O 49%, Ca 41%"}, {"frequency_cm-1": 164, "symmetry": "Eg", "area_percent_of_strongest": 5, "kinetic_energy_and_motion": "Ca 79%, O 17%"}, {"frequency_cm-1": 187, "symmetry": "Eg", "area_percent_of_strongest": "<1", "kinetic_energy_and_motion": "O 57%, Ca 25%, P 18%"}, {"frequency_cm-1": 203, "symmetry": "Ag", "area_percent_of_strongest": 2, "kinetic_energy_and_motion": "O 52%, Ca 35%"}, {"frequency_cm-1": 204, "symmetry": "Eg", "area_percent_of_strongest": 9, "kinetic_energy_and_motion": "O 55%, Ca 38%"}, {"frequency_cm-1": 220, "symmetry": "Ag", "area_percent_of_strongest": "<1", "kinetic_energy_and_motion": "O 50%, Ca 33%, P 17%"}, {"frequency_cm-1": 223, "symmetry": "Ag", "area_percent_of_strongest": 1, "kinetic_energy_and_motion": "Ca 52%, O 39%"}, {"frequency_cm-1": 243, "symmetry": "Ag", "area_percent_of_strongest": "<1", "kinetic_energy_and_motion": "Ca 71%, O 22%"}, {"frequency_cm-1": 244, "symmetry": "Eg", "area_percent_of_strongest": 3, "kinetic_energy_and_motion": "O 60%, Ca 29%"}, {"frequency_cm-1": 251, "symmetry": "Eg", "area_percent_of_strongest": 4, "kinetic_energy_and_motion": "Ca 66%, O 31%"}, {"frequency_cm-1": 262, "symmetry": "Ag", "area_percent_of_strongest": 22, "kinetic_energy_and_motion": "Ca 59%, O 38%"}, {"frequency_cm-1": 272, "symmetry": "Eg", "area_percent_of_strongest": 9, "kinetic_energy_and_motion": "O 50%, Ca 43%"}, {"frequency_cm-1": 290, "symmetry": "Ag", "area_percent_of_strongest": 2, "kinetic_energy_and_motion": "O 79%, P 16%; turns PO₄ groups"}, {"frequency_cm-1": 300, "symmetry": "Eg", "area_percent_of_strongest": 2, "kinetic_energy_and_motion": "Ca 47%, O 43%"}, {"frequency_cm-1": 314, "symmetry": "Ag", "area_percent_of_strongest": 6, "kinetic_energy_and_motion": "Ca 67%, O 32%"}, {"frequency_cm-1": 427, "symmetry": "Ag", "area_percent_of_strongest": 3, "kinetic_energy_and_motion": "O 96%; bends PO₄ groups"}, {"frequency_cm-1": 431, "symmetry": "Eg", "area_percent_of_strongest": 15, "kinetic_energy_and_motion": "O 98%; bends PO₄ groups"}, {"frequency_cm-1": 445, "symmetry": "Eg", "area_percent_of_strongest": 17, "kinetic_energy_and_motion": "O 97%; bends PO₄ groups"}, {"frequency_cm-1": 446, "symmetry": "Ag", "area_percent_of_strongest": 6, "kinetic_energy_and_motion": "O 94%; bends PO₄ groups"}, {"frequency_cm-1": 571, "symmetry": "Eg", "area_percent_of_strongest": 5, "kinetic_energy_and_motion": "O 76%, P 23%; bends PO₄ groups"}, {"frequency_cm-1": 581, "symmetry": "Ag", "area_percent_of_strongest": 3, "kinetic_energy_and_motion": "O 78%, P 21%; bends PO₄ groups"}, {"frequency_cm-1": 583, "symmetry": "Eg", "area_percent_of_strongest": 2, "kinetic_energy_and_motion": "O 77%, P 22%; bends PO₄ groups"}, {"frequency_cm-1": 587, "symmetry": "Ag", "area_percent_of_strongest": "<1", "kinetic_energy_and_motion": "O 80%, P 18%; bends PO₄ groups"}, {"frequency_cm-1": 601, "symmetry": "Eg", "area_percent_of_strongest": 1, "kinetic_energy_and_motion": "O 77%, P 22%; bends PO₄ groups"}, {"frequency_cm-1": 607, "symmetry": "Ag", "area_percent_of_strongest": "<1", "kinetic_energy_and_motion": "O 76%, P 21%; bends PO₄ groups"}, {"frequency_cm-1": 950, "symmetry": "Eg", "area_percent_of_strongest": "<1", "kinetic_energy_and_motion": "O 98%; stretches P–O symmetrically"}, {"frequency_cm-1": 950, "symmetry": "Ag", "area_percent_of_strongest": 100, "kinetic_energy_and_motion": "O 98%; stretches P–O symmetrically"}, {"frequency_cm-1": 1012, "symmetry": "Eg", "area_percent_of_strongest": 5, "kinetic_energy_and_motion": "O 58%, P 42%; stretches P–O antisymmetrically"}, {"frequency_cm-1": 1024, "symmetry": "Eg", "area_percent_of_strongest": 3, "kinetic_energy_and_motion": "O 56%, P 44%; stretches P–O antisymmetrically"}, {"frequency_cm-1": 1032, "symmetry": "Ag", "area_percent_of_strongest": 9, "kinetic_energy_and_motion": "O 58%, P 42%; stretches P–O antisymmetrically"}, {"frequency_cm-1": 1061, "symmetry": "Eg", "area_percent_of_strongest": 5, "kinetic_energy_and_motion": "O 58%, P 42%; stretches P–O antisymmetrically"}, {"frequency_cm-1": 1062, "symmetry": "Ag", "area_percent_of_strongest": 6, "kinetic_energy_and_motion": "O 58%, P 42%; stretches P–O antisymmetrically"}, {"frequency_cm-1": 1071, "symmetry": "Ag", "area_percent_of_strongest": "<1", "kinetic_energy_and_motion": "O 56%, P 43%; stretches P–O antisymmetrically"}], "optical_modes_by_where_symmetry_allows_them": {"Raman": "20Ag + 20Eg", "infrared": "20Au + 20Eu"}, "mean_electronic_permittivity": 2.98}, "ground_state": {"method": "r²SCAN", "program": "dft", "energy_above_hull_meV_per_atom": 0, "magnetic_order": "none"}, "notes_on_the_results": {"notes": ["In the vibration at 950 cm⁻¹, with the largest move of an atom taken as 0.1 Å, the first-order changes of length include +0.06 to +0.12 Å for P–O (1.54 to 1.55 Å long) and −0.06 to 0.00 Å for Ca–O (2.33 to 2.68 Å long, and changing most at 2.33).", "For the three strongest lines, the sites with at least 15% of the kinetic energy are: O3 (38%), O4 (22%), O1 (21%) and O2 (17%) in the Ag line at 950 cm⁻¹; Ca3 (57%) and O1 (19%) in the Ag line at 262 cm⁻¹; O1 (32%), O3 (25%), O4 (20%) and O2 (19%) in the Eg line at 445 cm⁻¹. An element's sites are numbered in the structure's order.", "A separate calculation of its harmonic spectrum, by frozen waves, found no imaginary mode at its own wavevectors."]}, "run_times": {"this_property": ["r²SCAN DFPT Γ-point phonons, permittivity and Born charges with their ground state (41 atoms, 24 k-points, further k-points of its own for the field's response): 2.8 min on 16 vCPUs (AMD EPYC).", "r²SCAN DFPT Raman tensors and χ⁽²⁾ with their ground state (41 atoms, 12 k-points, 36-point k-mesh for the density and further k-points of its own for the field's response): 2.1 min on 16 vCPUs (AMD EPYC).", "Together these used 78 vCPU-minutes."]}}